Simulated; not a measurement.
{"formula": "MnIr", "space_group": "P4/mmm", "property": "dilute substitutional solute", "of": {"solute": "Au"}, "method": {"name": "r²SCAN supercell, relaxed in a fixed cell and corrected for its strain", "program": "dft", "known_error": "In pure non-magnetic metals, plain r²SCAN missed 22 measured heats of solution by 0.13 eV on average and up to 0.5, 32 changes of volume by 0.6 Å³ and up to 3.8, with transition metals' the worst, and 18 bindings with a vacancy by 0.07 eV and up to 0.2, and all three heats at saturation were 0.3 to 0.7 eV too high; no compound was checked; no magnet was checked in this functional."}, "notes": ["One atom of Au took the place of one of Ir or Mn in an antiferromagnetic supercell of 64 atoms that repeats every 10.6 Å, and the atoms were relaxed in the fixed cell. Each of two unlike sites was calculated.", "No site between the atoms was calculated. Each relaxation kept its starting symmetry, so a lower form with less would have been missed. Zero-point motion and the entropy of vibrations are left out.", "The values leave out spin–orbit coupling.", "The remaining notes are on the crystal's structure and ground state.", "r²SCAN can give a metal moments that are too large, or that the real one lacks, and can choose the wrong order.", "r²SCAN's large moments on Mn made several metals' volumes over 5% too large in our tests."], "values": {"replaces": "Ir", "heat_of_solution_from_its_element_eV": -0.01, "chemical_potential_of_the_replaced_atom_for_that_heat_from_its_element_eV": -0.66, "heat_of_solution_at_saturation_eV": 0.4, "change_of_volume_Å3_per_solute_atom": 5.2}, "structure": {"cell": {"a": 2.739, "c": 3.613}, "sites": [["Mn", "1a", 0, 0, 0], ["Ir", "1d", 0.5, 0.5, 0.5]], "relaxed_in": "r²SCAN", "starting_structure": "a measured one from the Crystallography Open Database"}, "ground_state": {"method": "r²SCAN", "program": "dft", "energy_above_hull_meV_per_atom": 0, "magnetic_order": "antiferromagnetic"}, "notes_on_the_results": {"notes": ["Its heat of solution on Ir is −0.01 eV, counted from fcc Au (space group Fm-3m). That is for the growth of the host that favours the solute most, with a chemical potential, counted from the element at 0 K, of −0.66 eV for Ir, in equilibrium with solid Mn₂Ir from Alexandria. It would be 1.24 eV on Mn, in the growth that favours each. At saturation the heat on Ir is 0.40 eV, with chemical potentials, counted from the elements at 0 K, of −0.25 eV for Au and −0.50 eV for Ir, in equilibrium with solid MnAu from the Materials Project. The higher that is, the less dissolves.", "Relaxing moves the nearest atoms: 8 Mn by 0.05 Å outwards on average; 4 Ir by 0.03 Å outwards on average. By the cell's stress and the host's bulk modulus, each atom of Au would swell the crystal by 5.2 Å³, or 38% of a mean atom's volume. For the fixed cell's strain, 0.01 eV has been taken off its energy there. The Au has next to no moment."]}, "run_times": {"this_property": ["Choice of a supercell: 3 s on 16 vCPUs (Intel Xeon).", "r²SCAN single point, 3 runs (4 atoms, 3,072 k-points, spin-polarised): 15 to 18 s each on 4 vCPUs (AMD EPYC), summing to 50 s.", "r²SCAN single point, 2 runs (64 atoms, 192 k-points, spin-polarised): 2.7 to 4.0 min each on 16 vCPUs (AMD EPYC).", "r²SCAN relaxation in a fixed cell, 4 runs (64 atoms, 16 k-points, spin-polarised): from 40 s to 61 s (both of those: 4 steps) on 16 vCPUs (AMD EPYC), summing to 3.6 min.", "Together these used 2.8 vCPU-hours.", "Its runs, timed or not, include those on the perfect crystal, but not any shared ones behind its elements' energies and its competing phases."]}}